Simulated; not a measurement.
{"formula": "AgScSeS", "space_group": "R3m", "property": "Seebeck coefficient against doping and temperature", "of": {"carriers": "electrons"}, "method": {"name": "Boltzmann equation at a constant relaxation time, on HSE06's bands with spin–orbit coupling, as our own script fitted them to its levels and r²SCAN's", "program": "The DFT code and BoltzTraP2 26.3.1", "known_error": "In our only tests with gaps over 1 eV in r²SCAN, on three oxides and TiCoSb, whose gaps reach 2.2 eV, it fell short of all 14 measured coefficients, typically by a third."}, "notes": ["Each mass is that of one parabolic band with as many electrons and the same conductivity or Seebeck coefficient.", "The values without an axis are for grains of all orientations side by side.", "While one sign of carrier conducts, the coefficient depends on how the relaxation time changes with energy, and not on its length. The second set of values has scattering in proportion to the density of states, which in doped crystals missed measurements by more, nearly always falling short, and sometimes had the wrong sign.", "Doping only moves the Fermi level in the static crystal's bands, which is crude at 10²¹ per cm³. Phonon drag and polarons are left out, and whether the crystal can be so doped or so heated isn't calculated.", "The remaining notes are on the crystal's structure and ground state.", "r²SCAN puts Cu's and Ag's filled d levels too high, so such a compound's gap is typically 0.6 to 1.1 eV too narrow, and can close."], "caution": "Some of these results are doubtful; see the notes after them.", "structure": {"cell": {"a": 3.856, "c": 20.85}, "sites": [["Ag", "3a", 0, 0, 0], ["Sc", "3a", 0, 0, 0.1557], ["Se", "3a", 0, 0, 0.4111], ["S", "3a", 0, 0, 0.8835]], "relaxed_in": "r²SCAN", "starting_structure": "a calculated one, made by putting other elements into a structure from the Materials Project or the Crystallography Open Database and relaxing it with the learned potential PET-OMat"}, "values": {"net_doping_per_cm3": [1e+18, 1e+19, 1e+20, 1e+21], "seebeck_coefficient_microvolt_per_K": {"300 K": [-597, -399, -207, -61], "600 K": [-682, -484, -288, -115], "900 K": [-733, -535, -338, -154]}, "seebeck_coefficient_with_scattering_by_density_of_states_microvolt_per_K": {"300 K": [-557, -360, -171, -35], "600 K": [-637, -439, -244, -73], "900 K": [-684, -486, -290, -109]}, "seebeck_coefficient_by_axis_microvolt_per_K": {"a": {"300 K": [-598, -400, -208, -64], "600 K": [-686, -487, -292, -120], "900 K": [-739, -540, -344, -161]}, "c": {"300 K": [-592, -395, -202, -53], "600 K": [-670, -471, -275, -96], "900 K": [-712, -514, -317, -128]}}, "conductivity_over_relaxation_time_1e18_per_ohm_m_s": {"300 K": [0.041, 0.41, 4.0, 36], "600 K": [0.038, 0.38, 3.8, 34], "900 K": [0.035, 0.35, 3.5, 32]}, "conductivity_over_relaxation_time_by_axis_1e18_per_ohm_m_s": {"a": {"300 K": [0.046, 0.46, 4.6, 42], "600 K": [0.044, 0.44, 4.3, 41], "900 K": [0.041, 0.41, 4.1, 39]}, "c": {"300 K": [0.03, 0.3, 3.0, 24], "600 K": [0.027, 0.26, 2.6, 22], "900 K": [0.023, 0.23, 2.2, 19]}}, "undoped_seebeck_coefficient_microvolt_per_K": {"900 K": 31}, "undoped_seebeck_coefficient_with_scattering_by_density_of_states_microvolt_per_K": {"900 K": 815}, "undoped_seebeck_coefficient_by_axis_microvolt_per_K": {"a": {"900 K": 20}, "c": {"900 K": 69}}, "undoped_conductivity_over_relaxation_time_1e18_per_ohm_m_s": {"900 K": 0.00011}, "undoped_conductivity_over_relaxation_time_by_axis_1e18_per_ohm_m_s": {"a": {"900 K": 0.00012}, "c": {"900 K": 6.9e-05}}, "undoped_carriers_of_each_sign_per_cm3": {"900 K": 1400000000000000.0}, "fermi_level_above_the_conduction_band_bottom_eV": {"300 K": [-0.12, -0.06, 0.01, 0.15], "600 K": [-0.29, -0.17, -0.04, 0.14], "900 K": [-0.48, -0.3, -0.12, 0.11]}, "conductivity_mass_in_electron_masses": {"300 K": [0.69, 0.69, 0.7, 0.78], "600 K": [0.74, 0.74, 0.75, 0.82], "900 K": [0.8, 0.8, 0.81, 0.87]}, "seebeck_mass_in_electron_masses": {"300 K": [2.2, 2.2, 2.2, 2.1], "600 K": [2.2, 2.1, 2.1, 2.1], "900 K": [2.1, 2.1, 2.1, 2.1]}, "highest_power_factor_over_relaxation_time_1e10_W_per_m_K2_s": {"300 K": 19, "600 K": 47, "900 K": 77}, "doping_at_that_power_factor_per_cm3": {"300 K": 2e+20, "600 K": 6e+20, "900 K": 1e+21}, "seebeck_coefficient_at_that_power_factor_microvolt_per_K": {"300 K": -146, "600 K": -147, "900 K": -154}, "gap_of_these_bands_eV": 1.82}, "ground_state": {"method": "r²SCAN", "program": "dft", "energy_above_hull_meV_per_atom": 16, "magnetic_order": "none"}, "notes_on_the_results": {"notes": ["The bands are r²SCAN's, corrected by a fit to HSE06's own levels at 60 k-points. Near the edges the fit misses a point that is left out of it by about 2 meV, on average.", "The bands have a gap of 1.82 eV, against a gap of 1.24 eV in r²SCAN with spin–orbit coupling.", "Within 0.3 eV of their bottom, the conduction bands have minima at the zone-boundary point k = (0, 0.5, 1) (3 valleys). Here k is in the reciprocal axes of the conventional cell. Valleys with a barrier of under 15 meV between them count as one. Where two bands cross, the interpolation can make the crossing look like a valley.", "The sums count the calculated bands' states within 1.2 eV of the band edges, with BoltzTraP2's limit on the Fermi function's argument (fd._FD_XMAX) set to 60. For the second set, our script finds the mean squared velocity at each energy in bins of 0.005 meV, on up to eight randomly shifted k-meshes.", "BoltzTraP2 interpolated the bands from 249 k-points that symmetry leaves distinct, and misses further points near the edges by about 1 meV. As a check, the sums were repeated with those further points in the interpolation, with other random shifts. That changes the given tables of Seebeck coefficients and conductivities by 3% or less, with a coefficient's size taken as at least 86 μV/K and at most 500.", "The undoped values hang on the gap, and the coefficient above all on the assumption that electrons and holes have the same relaxation time. At 900 K they hold only for a perfect crystal, since a real one's defects can outnumber so few carriers. At 300 and 600 K so few carriers cross the gap that they aren't given.", "The highest power factor is sought among the dopings of 10¹⁷ to 10²¹ per cm³ that give the coefficient the carriers' own sign, and leave the Fermi level within 0.5 eV of the gap. At 900 K it is still rising at one of those limits."]}, "run_times": {"this_property": ["r²SCAN+SOC single point with band energies, 5 runs (4 atoms, 108 k-points): from 9 s (bands at 12 k-points) to 16 s (bands at 54 k-points) on 4 vCPUs (AMD EPYC), summing to 59 s.", "r²SCAN+SOC single point with band energies (4 atoms, 108 k-points, bands at 161 k-points): 11 s on 16 vCPUs (AMD EPYC).", "Gaussian-process model of a hybrid's correction to the bands, 3 runs: 1 s each on 4 vCPUs (Intel Xeon), summing to 3 s.", "HSE06+SOC single point with band energies, 2 runs (4 atoms, 81 k-points, light settings): 63 s (bands at 20 k-points) and 70 s (bands at 28 k-points) on 16 vCPUs (AMD EPYC).", "BoltzTraP2, band interpolation and Boltzmann transport, 2 runs (4 atoms, 12 bands): 17 s (249 irreducible k-points) and 20 s (289 irreducible k-points) on 4 vCPUs (AMD EPYC).", "BoltzTraP2, band interpolation and search for valleys (4 atoms, 12 bands, 249 irreducible k-points): 5 s on 4 vCPUs (Intel Xeon).", "Together these used 45 vCPU-minutes."]}}